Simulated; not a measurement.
{"formula": "AgTiO3", "space_group": "P-1", "property": "altermagnetism and spin splitting", "method": {"name": "r²SCAN", "program": "dft", "known_error": "Its classing of a given order agreed with a second analysis for all 137 antiferromagnets in our tests, so it is as sure as the calculated order and structure."}, "notes": ["These values belong to the calculated collinear order, which may well not be the real one, and another order would have others.", "The remaining notes are on the crystal's structure and ground state.", "r²SCAN can choose the wrong magnetic order, or give one to a crystal that really has none."], "caution": "The crystal's structure or ground state is in some doubt; see the notes after the results.", "values": {"is_altermagnet": false, "largest_spin_moment_within_a_sphere_μB": 0.27}, "structure": {"cell": {"a": 3.615, "b": 8.145, "c": 8.809, "alpha": 104.51, "beta": 97.93, "gamma": 93.44}, "sites": [["Ag", "1a", 0, 0, 0], ["Ag", "1h", 0.5, 0.5, 0.5], ["Ag", "2i", 0.0296, 0.8595, 0.5793], ["Ti", "2i", 0.2184, 0.5605, 0.8648], ["Ti", "2i", 0.37, 0.7762, 0.2237], ["O", "2i", 0.1379, 0.2895, 0.7763], ["O", "2i", 0.1912, 0.595, 0.6709], ["O", "2i", 0.2956, 0.7803, 0.0025], ["O", "2i", 0.2846, 0.499, 0.1071], ["O", "2i", 0.4169, 0.0048, 0.3077], ["O", "2i", 0.4721, 0.7293, 0.4544]], "relaxed_in": "r²SCAN", "starting_structure": "a calculated one from the Alexandria database"}, "ground_state": {"method": "r²SCAN", "program": "dft", "energy_above_hull_meV_per_atom": 61, "magnetic_order": "antiferromagnetic"}, "notes_on_the_results": {"notes": ["In the calculated order, spins are parallel out to 2.97 Å, and opposed in all of the Ag3–Ag3 pairs at 3.62 Å and in all at 4.55 Å. An element's sites are numbered as they come in the structure. The real crystal's pattern can be another.", "It isn't an altermagnet, since a translation takes one spin's atoms to the other's, which makes the two spins' bands the same at every k-point. None of the orders that were searched is one.", "The remaining notes are on the crystal's structure and ground state.", "In r²SCAN, a gap as narrow as this crystal's is often half the real one, or less."]}}